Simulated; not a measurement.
{"formula": "Ba2Cu2CoO2S2", "space_group": "I4/mmm", "property": "shifts of the vibrations at Γ with pressure", "method": {"name": "harmonic modes at Γ, from force constants by displacements in r²SCAN, in cells with 2% less and more volume, with the shape and atoms relaxed, in the same magnetic order", "program": "The DFT code, with our own scripts for the modes and their slopes", "known_error": "We haven't tested a magnet's slopes against measurement, but in 14 insulators without moments, half of 62 measured slopes, all under 10 cm⁻¹ per GPa, were met within 0.4."}, "notes": ["A Grüneisen parameter is −d ln ν/d ln V, and a slope is that times the frequency over the bulk modulus, both at zero pressure and 0 K.", "In our tests, two codes' Grüneisen parameters differed by up to 0.15 for lines above 170 cm⁻¹, and mostly by up to 0.4 for those from 90 to 150, and none under 90 was compared. For a line near 90 cm⁻¹ that pressure softens fast, they were −5.9 and −4.4.", "Polar modes are taken at their transverse frequencies.", "The magnetic order lowers the symmetry, and so splits some lines. Their means are given.", "The remaining notes are on the crystal's structure and ground state.", "r²SCAN can choose the wrong magnetic order, or give one to a crystal that really has none.", "r²SCAN puts the magnetic metals Cr, Fe and Co too low in energy beside many of their compounds, so this crystal's energy above the hull may be too high."], "caution": "Some of these results are doubtful; see the notes after them.", "values": {"highest_mode_slope_cm-1_per_GPa": 9.4, "highest_mode_gruneisen_parameter": 1.66, "least_gruneisen_parameter_of_modes_from_50_cm-1": 0.69, "modes": [{"frequency_cm-1": 62, "symmetry": "Eg", "allowed_in": "Raman", "gruneisen_parameter": 2.7, "slope_cm-1_per_GPa": 2.0, "kinetic_energy_and_motion": "Cu 77%"}, {"frequency_cm-1": 70, "symmetry": "Eu", "allowed_in": "infrared", "gruneisen_parameter": 3.5, "slope_cm-1_per_GPa": 2.9, "kinetic_energy_and_motion": "Cu 68%, Ba 19%"}, {"frequency_cm-1": 88, "symmetry": "Eg", "allowed_in": "Raman", "gruneisen_parameter": 2.3, "slope_cm-1_per_GPa": 2.5, "kinetic_energy_and_motion": "Ba 89%"}, {"frequency_cm-1": 97, "symmetry": "B1g", "allowed_in": "Raman", "gruneisen_parameter": 3.3, "slope_cm-1_per_GPa": 3.8, "kinetic_energy_and_motion": "Cu 100%"}, {"frequency_cm-1": 100, "symmetry": "A2u", "allowed_in": "infrared", "gruneisen_parameter": 2.2, "slope_cm-1_per_GPa": 2.6, "kinetic_energy_and_motion": "Cu 50%, Ba 22%"}, {"frequency_cm-1": 146, "symmetry": "Eu", "allowed_in": "infrared", "gruneisen_parameter": 1.3, "slope_cm-1_per_GPa": 2.3, "kinetic_energy_and_motion": "Co 55%, Ba 19%, O 16%"}, {"frequency_cm-1": 147, "symmetry": "A2u", "allowed_in": "infrared", "gruneisen_parameter": 2.4, "slope_cm-1_per_GPa": 4.2, "kinetic_energy_and_motion": "Co 37%, S 28%, Ba 21%"}, {"frequency_cm-1": 150, "symmetry": "A1g", "allowed_in": "Raman", "gruneisen_parameter": 1.3, "slope_cm-1_per_GPa": 2.4, "kinetic_energy_and_motion": "Ba 97%"}, {"frequency_cm-1": 165, "symmetry": "A2u", "allowed_in": "infrared", "gruneisen_parameter": 1.6, "slope_cm-1_per_GPa": 3.1, "kinetic_energy_and_motion": "S 40%, Co 32%, Cu 21%"}, {"frequency_cm-1": 169, "symmetry": "Eu", "allowed_in": "infrared", "gruneisen_parameter": 3.3, "slope_cm-1_per_GPa": 6.8, "kinetic_energy_and_motion": "S 79%"}, {"frequency_cm-1": 202, "symmetry": "B2u", "allowed_in": "neither Raman nor infrared", "gruneisen_parameter": 1.42, "slope_cm-1_per_GPa": 3.5, "kinetic_energy_and_motion": "O 100%"}, {"frequency_cm-1": 234, "symmetry": "Eg", "allowed_in": "Raman", "gruneisen_parameter": 2.24, "slope_cm-1_per_GPa": 6.3, "kinetic_energy_and_motion": "S 86%"}, {"frequency_cm-1": 272, "symmetry": "A1g", "allowed_in": "Raman", "gruneisen_parameter": 1.27, "slope_cm-1_per_GPa": 4.2, "kinetic_energy_and_motion": "S 97%"}, {"frequency_cm-1": 293, "symmetry": "Eu", "allowed_in": "infrared", "gruneisen_parameter": 1.67, "slope_cm-1_per_GPa": 5.9, "kinetic_energy_and_motion": "O 79%, Co 20%"}, {"frequency_cm-1": 342, "symmetry": "A2u", "allowed_in": "infrared", "gruneisen_parameter": 0.69, "slope_cm-1_per_GPa": 2.8, "kinetic_energy_and_motion": "O 86%"}, {"frequency_cm-1": 470, "symmetry": "Eu", "allowed_in": "infrared", "gruneisen_parameter": 1.66, "slope_cm-1_per_GPa": 9.4, "kinetic_energy_and_motion": "O 95%; stretches Co–O"}], "bulk_modulus_GPa": 83, "percent_change_of_axes_for_1_percent_of_volume": {"a": 0.25, "c": 0.51}}, "structure": {"cell": {"a": 4.006, "c": 19.366}, "sites": [["Ba", "4e", 0, 0, 0.4036], ["Cu", "4d", 0, 0.5, 0.25], ["Co", "2a", 0, 0, 0], ["O", "4c", 0, 0.5, 0], ["S", "4e", 0, 0, 0.1812]], "relaxed_in": "r²SCAN", "starting_structure": "a calculated one from the Materials Project"}, "ground_state": {"method": "r²SCAN", "program": "dft", "energy_above_hull_meV_per_atom": 90, "magnetic_order": "antiferromagnetic"}, "notes_on_the_results": {"notes": ["In frozen waves, with the same functional and other k-points, the mode nearest to the one at 293 cm⁻¹ lies at 311, so that frequency is doubtful.", "A separate calculation of its harmonic spectrum, by frozen waves, found no imaginary mode at its own wavevectors.", "The remaining notes are on the crystal's structure and ground state.", "In its magnetic order, a distortion strains the crystal by up to 0.9%, which is averaged out in the structure that is given.", "Without a U, the gap in r²SCAN of a compound with moments on an open d shell can be several times too narrow."]}, "run_times": {"this_property": ["r²SCAN relaxation in a fixed cell, 6 runs (18 atoms, 128 k-points, spin-polarised): from 23 s (1 step) to 42 s (3 steps) on 16 vCPUs (AMD EPYC), summing to 3.5 min.", "r²SCAN finite-difference Γ-point phonons with their ground state, 3 runs (18 atoms, 72 k-points, spin-polarised): 5.1 to 7.5 min each on 16 vCPUs, summing to 20 min.", "Together these used 6.3 vCPU-hours."]}}